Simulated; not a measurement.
{"material": "amorphous Sr₀.₇Hf₀.₃O₁.₃ on InGaSb₂", "family": "amorphous insulators on silicon, germanium and other cubic channels", "design": {"channel": "InGaSb2", "host": "Sr", "guest": "Hf", "share": 0.3, "nitrogen": 0}, "what": "one cell of amorphous Sr₀.₇Hf₀.₃O₁.₃", "formula": "Hf13Sr30O56", "method": "Quenched from the melt with the learned potential PET-MAD, which also gave the vibrations, and relaxed with its cell in r²SCAN (our DFT code). The gap with vibrations is from one snapshot, so its difference from the gap at rest is noisy. A gap is at Γ. It passes over one filled level for every 20 anions, and up to as many empty ones that are spread over fewer than ten atoms. Our DFT code is version 0.2.0, and VASP is version 6.6.1, in our patched build r10. PET-MAD gives forces in two ways, as the gradient of its energy and by a quicker direct prediction, which needn't agree with it. This cell was quenched with the gradient, and the glasses in the method's own check against measurements with the direct forces. The optical permittivity is from r²SCAN in VASP.", "check_against_measurements": {"summary": "This method failed its check, against internal photoemission from one group on 12 channels and photoemission from seven groups on silicon. Between channels, a change in the insulator's conduction edge over the channel's valence edge was 0.68 eV off (root mean square), where 0.5 was allowed and predicting no change gives 0.70. A change of insulator was 0.69 eV off for electrons, against 0.64, and 0.87 for holes, against 0.92. Without silica, both were about twice as far off as predicting no change. Against internal photoemission, the conduction edges of insulators other than silica lay 0.5 eV too low on silicon, on average, and 0.5 eV too high on germanium. Barriers for holes were 0.7 eV too high on average, and Al₂O₃'s and HfO₂'s on silicon 0.9 to 2.3 eV too high. Nine of the alloy channels weren't compared, SiGe among them. The channel's gap, which the barrier for electrons subtracts, is unchecked, as are the density, the permittivity and the bonds.", "properties": {}}, "caveats": ["By our own rule, a cell is partly crystallised if its cations' strongest Bragg peak is over half a perfect crystal's. Glassy ones have 0.15 to 0.4 of it, and some lie between.", "The hybrid's gaps of these glasses can miss those of real films by about 2 eV either way. Silica's is 9.9 eV against a measured 8.9 (Afanas'ev and Stesmans, 2000)."], "quench_ps": 13.8, "partly_crystallised": false, "density_g_cm3": 5.692, "optical_permittivity_zz": 3.355, "gap_ev": {"r2scan": 3.493, "hse06": 4.457, "dielectric_dependent_pbe0": 5.608, "dielectric_dependent_pbe0_with_vibrations": 5.354}, "cations": {"Hf": {"anions_around": 5.308, "median_bond_angstrom": 2.059}, "Sr": {"anions_around": 5.933, "median_bond_angstrom": 2.543}}, "largest_force_left_ev_angstrom": 0.023, "structure_from_learned_potential": {"lattice_angstrom": [[11.969, 0.0, 0.0], [0.0, 11.969, 0.0], [0.0, 0.0, 11.969]], "sites_fractional": [["Hf", 0.1763, 0.0475, 0.6288], ["O", 0.4866, 0.4958, 0.45], ["O", 0.569, 0.9463, 0.8109], ["Sr", 0.1937, 0.4145, 0.1379], ["Hf", 0.3666, 0.0583, 0.4672], ["Sr", 0.7678, 0.305, 0.8589], ["Sr", 0.525, 0.8033, 0.945], ["Sr", 0.3358, 0.3439, 0.5456], ["O", 0.0889, 0.9108, 0.6793], ["O", 0.9567, 0.8615, 0.0181], ["O", 0.2262, 0.9499, 0.4829], ["Sr", 0.7713, 0.9658, 0.9884], ["O", 0.8279, 0.9262, 0.4528], ["Sr", 0.5133, 0.9603, 0.2124], ["O", 0.2174, 0.3907, 0.6942], ["Sr", 0.4832, 0.4583, 0.0484], ["Sr", 0.0634, 0.2196, 0.4064], ["O", 0.7381, 0.5842, 0.2487], ["Hf", 0.3588, 0.5523, 0.3373], ["Sr", 0.9197, 0.409, 0.2536], ["O", 0.9244, 0.4086, 0.7691], ["O", 0.6177, 0.5993, 0.0147], ["Sr", 0.439, 0.2719, 0.2932], ["O", 0.3215, 0.5063, 0.9273], ["Sr", 0.3402, 0.7973, 0.5526], ["Hf", 0.6737, 0.8671, 0.7106], ["Sr", 0.022, 0.5041, 0.9078], ["O", 0.9487, 0.7986, 0.2607], ["Sr", 0.852, 0.0663, 0.6403], ["Hf", 0.0109, 0.9287, 0.1619], ["Hf", 0.7097, 0.6005, 0.8766], ["O", 0.9986, 0.4122, 0.4555], ["Sr", 0.7192, 0.2176, 0.1552], ["O", 0.6657, 0.0417, 0.3419], ["Hf", 0.8451, 0.0411, 0.3255], ["Hf", 0.6158, 0.6995, 0.1775], ["O", 0.6107, 0.0724, 0.0708], ["Sr", 0.6685, 0.2086, 0.466], ["O", 0.5971, 0.2964, 0.0084], ["O", 0.3821, 0.635, 0.677], ["Hf", 0.4842, 0.1662, 0.01], ["O", 0.6362, 0.3373, 0.3055], ["O", 0.1651, 0.8712, 0.1854], ["O", 0.295, 0.4017, 0.3407], ["O", 0.9894, 0.695, 0.529], ["Sr", 0.972, 0.7471, 0.7255], ["Sr", 0.5752, 0.5878, 0.6243], ["O", 0.4381, 0.1757, 0.8536], ["O", 0.643, 0.7924, 0.3182], ["O", 0.1869, 0.1064, 0.7876], ["Sr", 0.839, 0.4064, 0.5935], ["Sr", 0.5409, 0.1243, 0.6936], ["Sr", 0.2853, 0.309, 0.8629], ["O", 0.3777, 0.0876, 0.3026], ["O", 0.9213, 0.1525, 0.8909], ["Sr", 0.115, 0.5373, 0.5685], ["Hf", 0.2904, 0.6226, 0.8111], ["O", 0.1298, 0.6284, 0.7764], ["O", 0.6762, 0.4805, 0.7749], ["O", 0.474, 0.9195, 0.4466], ["O", 0.0137, 0.0253, 0.3167], ["O", 0.8487, 0.197, 0.3723], ["O", 0.7197, 0.5263, 0.4837], ["O", 0.7348, 0.2307, 0.6581], ["O", 0.3583, 0.012, 0.6435], ["O", 0.6991, 0.7979, 0.0728], ["Sr", 0.2388, 0.0829, 0.1617], ["O", 0.3739, 0.2688, 0.0956], ["Hf", 0.6412, 0.9055, 0.4487], ["Hf", 0.0, 0.2199, 0.0398], ["O", 0.8675, 0.634, 0.896], ["Sr", 0.0544, 0.2666, 0.7446], ["O", 0.0677, 0.2673, 0.1934], ["Sr", 0.0346, 0.9873, 0.8739], ["O", 0.472, 0.1921, 0.5037], ["O", 0.2618, 0.6435, 0.4351], ["O", 0.8658, 0.3154, 0.0667], ["Sr", 0.2842, 0.7545, 0.0846], ["O", 0.0707, 0.0628, 0.0592], ["O", 0.3274, 0.7673, 0.8862], ["Sr", 0.0382, 0.8827, 0.4606], ["O", 0.6582, 0.7745, 0.5643], ["O", 0.5106, 0.5594, 0.2392], ["O", 0.1063, 0.3189, 0.9592], ["O", 0.2769, 0.592, 0.1984], ["Sr", 0.8817, 0.6894, 0.097], ["O", 0.8239, 0.9019, 0.7654], ["O", 0.6358, 0.7192, 0.7913], ["Hf", 0.629, 0.4939, 0.3502], ["O", 0.3862, 0.0209, 0.0398], ["O", 0.8508, 0.0371, 0.1595], ["Sr", 0.1068, 0.6724, 0.2885], ["O", 0.4725, 0.7744, 0.1383], ["O", 0.6598, 0.9961, 0.5961], ["Sr", 0.3443, 0.985, 0.8429], ["O", 0.2414, 0.1708, 0.5102], ["O", 0.0319, 0.1282, 0.5915], ["Sr", 0.82, 0.7027, 0.4159], ["O", 0.0266, 0.5464, 0.1496]]}, "structure_after_r2scan": {"lattice_angstrom": [[12.209, -0.242, 0.212], [-0.242, 11.896, 0.348], [0.212, 0.348, 11.758]], "sites_fractional": [["Hf", 0.1791, 0.0486, 0.6197], ["O", 0.4822, 0.492, 0.4629], ["O", 0.5658, 0.9417, 0.8033], ["Sr", 0.1834, 0.4086, 0.1254], ["Hf", 0.3786, 0.0582, 0.464], ["Sr", 0.7843, 0.3062, 0.8385], ["Sr", 0.5215, 0.7955, 0.9434], ["Sr", 0.347, 0.333, 0.5524], ["O", 0.069, 0.9191, 0.6645], ["O", 0.955, 0.8642, 0.0213], ["O", 0.2382, 0.9437, 0.4835], ["Sr", 0.7759, 0.9766, 0.9824], ["O", 0.8327, 0.9272, 0.4415], ["Sr", 0.5171, 0.962, 0.2083], ["O", 0.2163, 0.3838, 0.689], ["Sr", 0.4549, 0.4703, 0.0603], ["Sr", 0.0838, 0.2445, 0.4025], ["O", 0.7328, 0.594, 0.2525], ["Hf", 0.3548, 0.5435, 0.3437], ["Sr", 0.904, 0.3974, 0.2388], ["O", 0.9408, 0.4183, 0.7364], ["O", 0.601, 0.6027, 0.0233], ["Sr", 0.4517, 0.2815, 0.284], ["O", 0.3004, 0.5065, 0.9349], ["Sr", 0.3503, 0.7885, 0.5428], ["Hf", 0.6736, 0.8689, 0.7058], ["Sr", 0.0087, 0.4957, 0.9143], ["O", 0.9581, 0.7833, 0.2635], ["Sr", 0.8676, 0.0652, 0.6223], ["Hf", 0.0189, 0.9239, 0.1621], ["Hf", 0.7012, 0.5962, 0.8889], ["O", 0.0105, 0.4405, 0.4165], ["Sr", 0.7085, 0.2158, 0.1546], ["O", 0.6839, 0.0517, 0.3255], ["Hf", 0.8623, 0.0553, 0.3211], ["Hf", 0.6133, 0.7022, 0.1801], ["O", 0.6113, 0.0847, 0.0451], ["Sr", 0.6771, 0.201, 0.4675], ["O", 0.5496, 0.3004, 0.0933], ["O", 0.3855, 0.6454, 0.6941], ["Hf", 0.4699, 0.1704, 0.0182], ["O", 0.6576, 0.3449, 0.3196], ["O", 0.1674, 0.8803, 0.1909], ["O", 0.296, 0.3887, 0.3515], ["O", 0.9844, 0.6862, 0.5315], ["Sr", 0.962, 0.7437, 0.7244], ["Sr", 0.5733, 0.5829, 0.6366], ["O", 0.4464, 0.194, 0.8553], ["O", 0.6439, 0.7995, 0.3139], ["O", 0.1903, 0.0997, 0.7808], ["Sr", 0.8563, 0.4056, 0.5608], ["Sr", 0.5474, 0.1229, 0.6968], ["Sr", 0.2782, 0.3058, 0.8698], ["O", 0.3957, 0.0937, 0.2935], ["O", 0.9174, 0.1428, 0.8897], ["Sr", 0.1138, 0.5336, 0.5938], ["Hf", 0.2818, 0.6343, 0.8238], ["O", 0.1274, 0.6352, 0.7802], ["O", 0.6628, 0.4703, 0.8021], ["O", 0.4849, 0.9243, 0.4406], ["O", 0.0226, 0.0237, 0.3081], ["O", 0.8691, 0.1981, 0.394], ["O", 0.7155, 0.5279, 0.4938], ["O", 0.749, 0.2307, 0.6542], ["O", 0.3601, 0.0163, 0.6439], ["O", 0.6988, 0.7985, 0.0642], ["Sr", 0.2346, 0.087, 0.1752], ["O", 0.3351, 0.2636, 0.0793], ["Hf", 0.6493, 0.9106, 0.4401], ["Hf", 0.9859, 0.2042, 0.0443], ["O", 0.8586, 0.623, 0.901], ["Sr", 0.057, 0.2623, 0.7495], ["O", 0.0481, 0.2636, 0.1923], ["Sr", 0.0337, 0.9851, 0.8687], ["O", 0.4821, 0.1912, 0.5], ["O", 0.2601, 0.6325, 0.4417], ["O", 0.8591, 0.3146, 0.0486], ["Sr", 0.2832, 0.7603, 0.1067], ["O", 0.0809, 0.0618, 0.0518], ["O", 0.3202, 0.7735, 0.9015], ["Sr", 0.0565, 0.8698, 0.4467], ["O", 0.658, 0.7774, 0.5621], ["O", 0.5074, 0.5539, 0.2477], ["O", 0.0923, 0.3119, 0.9538], ["O", 0.275, 0.5775, 0.202], ["Sr", 0.8807, 0.6884, 0.0988], ["O", 0.8191, 0.9026, 0.7615], ["O", 0.6381, 0.7143, 0.7923], ["Hf", 0.6274, 0.4957, 0.3612], ["O", 0.3835, 0.022, 0.049], ["O", 0.8672, 0.0674, 0.1479], ["Sr", 0.0848, 0.6177, 0.3111], ["O", 0.4722, 0.7752, 0.1464], ["O", 0.6671, 0.0026, 0.5857], ["Sr", 0.3415, 0.9878, 0.8478], ["O", 0.2517, 0.1658, 0.4921], ["O", 0.0473, 0.1458, 0.5894], ["Sr", 0.8187, 0.7086, 0.4178], ["O", 0.0188, 0.5386, 0.1339]]}, "run_times": ["r²SCAN and HSE06 on the channel's crystal in our DFT code (8 atoms): 296 s on 16 vCPUs (Intel Xeon).", "melt and quench of the insulator on the channel with PET-MAD, 10 runs (261 atoms): 684 to 2,355 s each on 16 vCPUs (AMD EPYC, Intel Xeon).", "r²SCAN relaxation of the stack in our DFT code, 10 runs (261 atoms): 625 to 1,396 s each on 16 vCPUs (AMD EPYC, Intel Xeon).", "melt, quench and vibrations of the glass with PET-MAD, on its energy's gradient, 6 runs (99 atoms): 1,680 to 2,573 s each on 4 vCPUs (Intel Xeon).", "r²SCAN relaxation of the glass in our DFT code, 6 runs (99 atoms): 107 to 550 s each on 16 vCPUs (AMD EPYC).", "levels of the glass in our DFT code, once with HSE06 and twice with dielectric-dependent PBE0, 6 runs (99 atoms): 433 to 685 s each on 16 vCPUs (AMD EPYC, Intel Xeon)."]}